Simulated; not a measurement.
{"title": "Selective deposition: binding and first reactions of SiH₃Me [methylsilane] on Ge(100)-(2×1), with one H on each dimer atom", "notation": "A star marks what is bound to the surface. Me is methyl.", "series": [{"series": "Selective deposition: SiH₃Me [methylsilane] on each surface", "what_changes": "the surface"}, {"series": "Selective deposition: each precursor on Ge(100)-(2×1), with one H on each dimer atom", "what_changes": "the precursor"}], "method": {"slab": "The slab was cut from the bulk crystal, with 7 atomic layers and an H-capped back. The lowest 2 layers and their H are held. For this record DFT relaxed all but the 32 held atoms of the slab's 80 (Ge₅₆H₂₄), in a periodic cell of 11.31 by 11.31 Å at 90° (1.28 nm²) that is 30 Å high.", "dft": "Plane-wave PAW DFT, with a cutoff of 510 eV (around which the plane waves fade out), a 2×2 mesh of k-points shifted from Γ by 0.5 and 0.5 of a step, Gaussian smearing of 0.01 eV and a dipole correction. Each gas is one molecule in a box, at the same cutoff. Structures were converged on r²SCAN+rVV10's own forces, to 0.03 eV/Å unless a doubt says otherwise, by our optimiser, in which a learned potential only chooses the next point. Each energy is then a single point with a search for lower electronic states, magnetic ones included. The values in HSE06-D3(BJ), optB88-vdW, rev-vdW-DF2 and ωB97M-V are such single points on r²SCAN+rVV10's structures, and not those methods' own minima or saddles. ωB97M-V was run only where r²SCAN+rVV10 gives the slab a gap of over 1.2 eV in all the states concerned.", "search_for_poses": "Poses of the whole molecule were proposed by the learned potential PET-MAD-S 1.6.0 and another learned potential, from 240 starts and by brief heating. DFT relaxed 6 of the lowest. The bound state is the lowest that stayed whole, of those and of the reactions' own starts, and a lower one may exist.", "search_for_reactions": "The sorts of reaction were chosen by rule, from the molecule's groups and the face's sites. Each was searched with the potential PET-MAD (PET-MAD-S 1.6, learned from r²SCAN without spin), with D3(BJ) added, from many docked starts at a few sites of each kind and from the lowest poses, by climbing from half-made bonds and by driving them. A second search with a learned potential proposed further paths. DFT followed the likeliest paths of the likeliest sorts, going by their tops and by how firmly their products are held. A product is its own path's, and a lower one may lie at another site. A saddle has a negative curvature in DFT, and was followed down on both sides. No barrier was searched for between the gas, the bound state and a path's own start. A lower path, or another reaction altogether, may exist.", "warnings": "The optimiser's points go through the program's interface for dynamics, which can warn of a trajectory's energy whenever the search jumps to an unrelated structure. A real change of electronic state at a given structure shows against its single point, and is then listed as a doubt.", "states": "All of these are r²SCAN+rVV10's, unless a key names another method. An atom's number is its place in the cell, and a bonded neighbour is any atom within about 1.3 times the sum of the covalent radii, which at a saddle can be a mere contact. Energies count from the surface before the step, with any arriving gas far away. An imaginary wavenumber is from DFT's curvature along a direction that the optimiser's model gave, so its size is a lower limit. Bader's charges are left out where their basins were doubtful, and on a slab with covalent bonds between like atoms, where their signs can mislead. Löwdin's are on another scale, and are too positive by the electrons that their orbitals miss, as their mean shows. A slab's gap and edges are those of the whole thin slab at its k-points, surface states and underside included, so they aren't the material's own. Those points omit Γ, so they can overstate even the slab's gap, and serve only to compare states. Where a molecule has no bound empty level, its LUMO is a state of its box. The dipole is the whole cell's, and is positive where its positive end is on top. Lists of vibrations hold the other atoms still, and so can give a smaller imaginary one. Positions are those of the molecule and the atoms that hold it, with the vacuum along +z."}, "known_errors": ["This method's transition states missed our check against measurements: r²SCAN+rVV10 put 18 of 19, mostly of small molecules on silicon and metals, lower against the gas than experiments do, and was off by 0.38 eV on average (76% of their mean size, or 3.7 decades in a rate at 250 °C), and rev-vdW-DF2 by 0.30 eV (59%). A second check judged r²SCAN+rVV10's mean errors by pass marks that we fixed beforehand. Its measurements are mostly of small molecules, and its desorptions mostly of weakly bound ones, near 200 K. The 55 free-energy barriers to desorption from metals were 22% off, mostly too high, which passes, but is no better than guessing one value for all (rev-vdW-DF2 was 30% off, mostly too low, and misses). Without Au and Ag r²SCAN+rVV10's error is 32%, which would miss. The 31 on bare oxides and graphite were 18% off, which passes (rev-vdW-DF2 was 29% off, and misses). The 20 prefactors of desorption were 1.5 decades off, mostly too high, which only just passes, but is no better than guessing one value for all. The 16 free-energy barriers to a first reaction on metals were 26% off, mostly too low, which misses (rev-vdW-DF2 was 26% off, mostly too low, and misses). The 14 free-energy barriers to a layer's decomposition on metals were 51% off, mostly too high, which misses, and is no better than guessing one value for all (rev-vdW-DF2 was 50% off, and misses). The worst was four times too high, in a perfect layer that left its fragments no free site, and 3 more layers gave no value. The 10 chances that a precursor reacts at a collision were 4.2 decades off, too high in 8, which misses, and is no better than guessing one value for all (rev-vdW-DF2 was 4.0 decades off, too high in 8, and misses). About half of those references are our estimates from the dose that saturates a face, whereas the calculation is for its best site. The 12 chances that H₂ or CH₄ reacts at a collision with a metal were 1.6 decades off, too high in 12, which passes (rev-vdW-DF2 was 1.0 decades off, too high in 10, and passes). The 43 full layers' densities were 27% off, which misses. On metals the outcome was right for 42 of 43 molecules that react on heating, and 18 of 27 that leave whole, which misses. Another 5 of its slowest cases hadn't ended. No rate was checked for a precursor of Mo, Ru or Hf, on a native oxide, or for any precursor on a layer.", "In r²SCAN+rVV10, 39 bound states moved by 0.02 eV on average (1% of the binding), and by 0.2 eV at most. The tops of 34 fastest reactions moved by 0.11 eV (11% of the barrier): four were lower by 0.1 to 0.5 eV, and three were higher, the worst by 0.8 and 1.2 eV. Once a slower reaction's top fell by 0.5 eV, which made it the fastest. Both searches share their potentials and their rules for sites, so they can miss the same path.", "Outside the rates, energies are electronic ones, extrapolated to no smearing, with no zero-point, thermal or entropy terms and no spin–orbit coupling. They hold for this slab and coverage, and the slab's size wasn't varied for this case.", "The face is one ideal slab, without steps, defects or impurities other than any that its description names, and it carries one such molecule in each cell.", "These are calculated steps on ideal slabs, and no forecast of whether or where a film grows, even where the methods agree. A rule that we built on such steps called 22 of 50 published cases of selective deposition rightly (44%), where always saying “no selectivity” gets 25.", "Our H-terminated Ge(100) is taken to keep all its H, but a dimer's loss of H₂ costs only 1.3 eV on average in r²SCAN+rVV10. So a hot face has some bare dimers, whose reactions are left out, and can outweigh those that are given."], "binding": {"value": {"quantity": "adsorption energy, which is negative where it binds. With its sign turned it's the barrier to desorption, if none lies in the way of adsorption", "eV": {"r²SCAN+rVV10": -0.25, "HSE06-D3(BJ)": -0.37, "optB88-vdW": -0.32, "rev-vdW-DF2": -0.24, "ωB97M-V": -0.34}, "agreement": "The slab's 5 methods with dispersion agree on the sign, and span 0.13 eV, or 52% of r²SCAN+rVV10's value."}, "relaxed_poses_above_the_lowest_in_r²SCAN+rVV10_eV": "0.00, 0.02, 0.02, 0.03, 0.03, 0.04. These are the relaxations' own energies, before any search for a lower magnetic state.", "held_by": "no bond or hydrogen bond, going by distances", "shortest_distances_Å": {"its Si to the face's H": 2.96}, "states": {"the surface alone": {"bonded_neighbours_Å": {"H77": "Ge53 1.54", "H80": "Ge56 1.54"}, "loewdin_charges_e": {"H77": -0.02, "H80": -0.02, "mean of all atoms": 0.03}, "gap_eV": {"r²SCAN+rVV10": 1.39, "HSE06-D3(BJ)": 1.79}, "band_edges_from_the_vacuum_eV": {"r²SCAN+rVV10": {"highest_filled": -4.93, "lowest_empty": -3.54}, "HSE06-D3(BJ)": {"highest_filled": -5.11, "lowest_empty": -3.32}}, "dipole_e_Å": -0.01}, "the free molecule": {"bonded_neighbours_Å": {"Si81": "H82 1.48, H84 1.48, H83 1.48, C85 1.87"}, "loewdin_charges_e": {"Si81": 0.74, "mean of all atoms": 0.04}, "homo_lumo_gap_eV": {"r²SCAN+rVV10": 8.06, "HSE06-D3(BJ)": 8.33}}, "the bound molecule": {"bonded_neighbours_Å": {"H77": "Ge53 1.54", "H80": "Ge56 1.54", "Si81": "H84 1.49, H83 1.49, H82 1.49, C85 1.87"}, "loewdin_charges_e": {"H77": -0.03, "H80": -0.03, "Si81": 0.71, "mean of all atoms": 0.03}, "gap_eV": {"r²SCAN+rVV10": 1.39, "HSE06-D3(BJ)": 1.79}, "dipole_e_Å": 0.08}}, "vibrations": {"method": "r²SCAN+rVV10, harmonic, with imaginary wavenumbers written as negative", "moving_atoms": "CH6Si", "zero_point_energy_less_the_reactants_eV": 0.02, "wavenumbers_per_cm": [3113, 3111, 3027, 2211, 2207, 2183, 1451, 1449, 1271, 950, 942, 922, 875, 874, 703, 528, 528, 237, 139, 102, 84, 51, 42, 29]}, "positions_Å": "Ge53 -0.54 6.20 15.26; Ge56 3.37 2.28 15.26; H77 -0.20 5.82 16.71; H80 3.00 2.63 16.71; Si81 2.41 5.33 18.00; H82 2.74 5.54 16.56; H83 1.82 6.58 18.52; H84 1.39 4.26 18.08; C85 3.94 4.87 18.98; H86 4.68 5.67 18.95; H87 3.67 4.68 20.02; H88 4.40 3.96 18.58"}, "reactions": [{"sort": "exchange of its H with the face's Ge–H", "equation": "Ge–H* + SiH₃Me → Ge–SiH₂Me* + H₂", "reacting_bonds": {"where_the_path's_search_began": "at a GeH bonded to three Ge, with that group's own hydrogen", "bonds_to_form": ["H74–H82", "Si81–Ge50"], "bonds_to_break": ["Ge50–H74", "Si81–H82"]}, "outcome": "One saddle was found on the path.", "doubts": ["Some of these results are doubtful; see the notes after them."], "values": [{"quantity": "barrier, from the bound molecule to the highest saddle", "eV": {"r²SCAN+rVV10": 1.72, "HSE06-D3(BJ)": 1.72, "optB88-vdW": 1.5, "rev-vdW-DF2": 1.48, "ωB97M-V": 2.13}, "agreement": "The slab's 5 methods with dispersion span 0.65 eV, or 38% of r²SCAN+rVV10's value."}, {"quantity": "energy of the highest saddle, from the reactants apart", "eV": {"r²SCAN+rVV10": 1.46, "HSE06-D3(BJ)": 1.34, "optB88-vdW": 1.18, "rev-vdW-DF2": 1.24, "ωB97M-V": 1.8}, "agreement": "The slab's 5 methods with dispersion agree on the sign, and span 0.62 eV, or 42% of r²SCAN+rVV10's value."}, {"quantity": "reaction energy with all the products on the surface, from the reactants apart", "eV": {"r²SCAN+rVV10": -0.39, "HSE06-D3(BJ)": -0.53, "optB88-vdW": -0.51, "rev-vdW-DF2": -0.43, "ωB97M-V": -0.37}, "agreement": "The slab's 5 methods with dispersion agree on the sign, and span 0.16 eV, or 41% of r²SCAN+rVV10's value."}, {"quantity": "reaction energy with the by-product in the gas, from the reactants apart", "eV": {"r²SCAN+rVV10": -0.34, "HSE06-D3(BJ)": -0.46, "optB88-vdW": -0.45, "rev-vdW-DF2": -0.38, "ωB97M-V": -0.29}, "agreement": "The slab's 5 methods with dispersion agree on the sign, and span 0.17 eV, or 50% of r²SCAN+rVV10's value."}, {"quantity": "desorption energy of the by-product, which includes the surface's relaxation afterwards, with no barrier searched for", "eV": {"r²SCAN+rVV10": 0.05, "HSE06-D3(BJ)": 0.07, "optB88-vdW": 0.06, "rev-vdW-DF2": 0.04, "ωB97M-V": 0.07}, "agreement": "The slab's 5 methods with dispersion agree on the sign, and span 0.03 eV, about a value near zero."}], "notes": ["Where two minima follow each other on the path, the saddle between them wasn't located. They can differ in conformation or in bonding."], "states": [{"state": "the path's start", "is": "a minimum", "energy_eV": -0.21, "lengths_Å": {"H74–H82": 2.68, "Si81–Ge50": 3.99, "Ge50–H74": 1.53, "Si81–H82": 1.49}, "bonded_neighbours_Å": {"Ge50": "H74 1.53, Ge42 2.45, Ge47 2.45, Ge53 2.49", "H74": "Ge50 1.53", "Si81": "H84 1.49, H82 1.49, H83 1.49, C85 1.88", "H82": "Si81 1.49"}, "loewdin_charges_e": {"Ge50": 0.1, "H74": -0.04, "Si81": 0.69, "H82": -0.09, "mean of all atoms": 0.03}, "gap_eV": {"r²SCAN+rVV10": 1.39, "HSE06-D3(BJ)": 1.79}, "dipole_e_Å": -0.02}, {"state": "the saddle", "is": "a saddle", "energy_eV": 1.46, "lengths_Å": {"H74–H82": 0.84, "Si81–Ge50": 3.71, "Ge50–H74": 2.16, "Si81–H82": 1.9}, "angles_deg": {"Ge50–H74–H82": 168, "Si81–H82–H74": 104, "H74–Ge50–Si81": 34, "H82–Si81–Ge50": 53}, "imaginary_wavenumber_per_cm": 396, "bonded_neighbours_Å": {"Ge50": "Ge42 2.50, Ge47 2.50, Ge53 2.54", "H74": "H82 0.84", "Si81": "H83 1.47, H84 1.48, H75 1.72, H82 1.90, C85 1.85", "H82": "H74 0.84, Si81 1.90"}, "loewdin_charges_e": {"Ge50": -0.18, "H74": 0.09, "Si81": 0.82, "H82": -0.02, "mean of all atoms": 0.03}, "gap_eV": {"r²SCAN+rVV10": 1.36, "HSE06-D3(BJ)": 1.75}, "dipole_e_Å": 0.3, "other_bonds_since_the_reactants": "H75–Si81 formed"}, {"state": "intermediate 1", "is": "a minimum", "energy_eV": 1.17, "lengths_Å": {"H74–H82": 0.75, "Si81–Ge50": 4.03, "Ge50–H74": 3.27, "Si81–H82": 3.18}, "other_bonds_since_the_reactants": "H75–Si81 formed, and Ge51–H75 parted"}, {"state": "the path's end", "is": "a minimum", "energy_eV": -0.39, "lengths_Å": {"H74–H82": 0.74, "Si81–Ge50": 2.39, "Ge50–H74": 3.6, "Si81–H82": 3.53}, "bonded_neighbours_Å": {"Ge50": "Si81 2.39, Ge42 2.45, Ge47 2.46, Ge53 2.51", "H74": "H82 0.74", "Si81": "H84 1.49, H83 1.49, C85 1.87, Ge50 2.39", "H82": "H74 0.74"}, "loewdin_charges_e": {"Ge50": -0.05, "H74": 0.02, "Si81": 0.63, "H82": 0.05, "mean of all atoms": 0.03}, "gap_eV": {"r²SCAN+rVV10": 1.38, "HSE06-D3(BJ)": 1.78}, "dipole_e_Å": 0.1}, {"state": "the surface after the step", "is": "a minimum", "lengths_Å": {"Si81–Ge50": 2.39}, "bonded_neighbours_Å": {"Ge50": "Si81 2.39, Ge42 2.45, Ge47 2.46, Ge53 2.51", "Si81": "H84 1.49, H83 1.49, C85 1.87, Ge50 2.39"}, "loewdin_charges_e": {"Ge50": -0.05, "Si81": 0.63, "mean of all atoms": 0.03}, "gap_eV": {"r²SCAN+rVV10": 1.38, "HSE06-D3(BJ)": 1.78}, "band_edges_from_the_vacuum_eV": {"r²SCAN+rVV10": {"highest_filled": -4.8, "lowest_empty": -3.42}, "HSE06-D3(BJ)": {"highest_filled": -4.98, "lowest_empty": -3.2}}, "dipole_e_Å": 0.08}, {"state": "the leaving gas", "is": "a molecule of H₂", "lengths_Å": {"H74–H82": 0.74}, "bonded_neighbours_Å": {"H74": "H82 0.74", "H82": "H74 0.74"}, "loewdin_charges_e": {"H74": 0.04, "H82": 0.04, "mean of all atoms": 0.04}, "homo_lumo_gap_eV": {"r²SCAN+rVV10": 10.91, "HSE06-D3(BJ)": 11.48}}], "vibrations_at_its_top": {"method": "r²SCAN+rVV10, harmonic, with imaginary wavenumbers written as negative", "moving_atoms": "CH8GeSi", "zero_point_energy_less_the_reactants_eV": 0.0, "wavenumbers_per_cm": [3115, 3105, 3021, 2778, 2264, 2222, 1538, 1435, 1427, 1274, 1100, 1052, 910, 899, 861, 840, 824, 715, 683, 673, 540, 507, 470, 229, 211, 186, 183, 129, 113, 98, 74, 58, -407]}, "positions_Å": {"the saddle": "Ge42 7.25 7.05 14.05; Ge47 9.92 9.73 14.07; Ge50 8.95 8.00 15.61; Ge53 10.74 6.23 15.30; H74 7.86 8.40 17.42; H75 5.50 11.45 16.65; Si81 6.45 10.17 17.28; H82 7.31 8.64 18.02; H83 6.20 9.28 16.14; H84 5.55 10.07 18.45; C85 8.02 11.15 17.42; H86 8.87 10.50 17.61; H87 8.21 11.70 16.49; H88 7.93 11.88 18.22", "the surface after the step": "Ge42 7.17 6.99 13.98; Ge47 9.97 9.81 14.01; Ge50 8.98 7.97 15.30; Ge53 10.76 6.21 15.28; Si81 8.06 8.68 17.39; H83 6.59 8.55 17.24; H84 8.48 7.76 18.48; C85 8.52 10.45 17.79; H86 9.58 10.54 18.02; H87 8.30 11.11 16.95; H88 7.95 10.80 18.66"}, "notes_on_the_results": {"doubts": ["By intermediate 1, Ge51–H75 parted too. The energies include that."]}}, {"sort": "scission of its Si–H bond", "equation": "SiH₃Me → SiH₂Me* + H*", "reacting_bonds": {"where_the_path's_search_began": "with the molecule's Si brought to a GeH bonded to three Ge, and its H to a GeH bonded to three Ge, across the bond between those", "bonds_to_form": ["Si81–Ge49", "H82–Ge52"], "bonds_to_break": ["Si81–H82"], "bonds_free_to_break_or_stay": ["Ge49–Ge52"]}, "outcome": "One saddle was found on the path.", "values": [{"quantity": "barrier, from the bound molecule to the highest saddle", "eV": {"r²SCAN+rVV10": 1.89, "HSE06-D3(BJ)": 1.93, "optB88-vdW": 1.61, "rev-vdW-DF2": 1.64}, "agreement": "The slab's 4 methods with dispersion span 0.32 eV, or 17% of r²SCAN+rVV10's value."}, {"quantity": "energy of the highest saddle, from the reactants apart", "eV": {"r²SCAN+rVV10": 1.63, "HSE06-D3(BJ)": 1.55, "optB88-vdW": 1.29, "rev-vdW-DF2": 1.4}, "agreement": "The slab's 4 methods with dispersion agree on the sign, and span 0.34 eV, or 21% of r²SCAN+rVV10's value."}, {"quantity": "reaction energy with all the products on the surface, from the reactants apart", "eV": {"r²SCAN+rVV10": -0.2, "HSE06-D3(BJ)": -0.33, "optB88-vdW": -0.22, "rev-vdW-DF2": -0.13}, "agreement": "The slab's 4 methods with dispersion agree on the sign, and span 0.20 eV, or 100% of r²SCAN+rVV10's value."}], "states": [{"state": "the saddle", "is": "a saddle", "energy_eV": 1.63, "lengths_Å": {"Si81–Ge49": 3.56, "H82–Ge52": 1.88, "Si81–H82": 1.53, "Ge49–Ge52": 3.52}, "angles_deg": {"H82–Si81–Ge49": 66, "Ge52–Ge49–Si81": 54, "Si81–H82–Ge52": 142, "Ge49–Ge52–H82": 66}, "imaginary_wavenumber_per_cm": 99, "bonded_neighbours_Å": {"Ge49": "H73 1.57, Ge42 2.46, Ge41 2.46", "Ge52": "H76 1.56, H82 1.88, Ge45 2.43, Ge44 2.43", "Si81": "H84 1.48, H83 1.48, H82 1.53, C85 1.86", "H82": "Si81 1.53, Ge52 1.88"}, "loewdin_charges_e": {"Ge49": -0.19, "Ge52": 0.29, "Si81": 0.84, "H82": -0.11, "mean of all atoms": 0.03}, "gap_eV": {"r²SCAN+rVV10": 1.0, "HSE06-D3(BJ)": 1.41}, "dipole_e_Å": 0.42}, {"state": "the path's end", "is": "a minimum", "energy_eV": -0.2, "lengths_Å": {"Si81–Ge49": 2.39, "H82–Ge52": 1.53, "Si81–H82": 2.74, "Ge49–Ge52": 4.3}, "bonded_neighbours_Å": {"Ge49": "H73 1.55, Si81 2.39, Ge42 2.44, Ge41 2.45", "Ge52": "H82 1.53, H76 1.54, Ge44 2.43, Ge45 2.43", "Si81": "H83 1.49, H84 1.49, C85 1.87, Ge49 2.39", "H82": "Ge52 1.53"}, "loewdin_charges_e": {"Ge49": 0.01, "Ge52": 0.17, "Si81": 0.63, "H82": -0.06, "mean of all atoms": 0.03}, "gap_eV": {"r²SCAN+rVV10": 1.48, "HSE06-D3(BJ)": 1.89}, "dipole_e_Å": 0.12}]}], "rates": {"about": "Rates are by transition-state theory, from each named method's energies on r²SCAN+rVV10's structures, with a value for each temperature. The spread is the range of the methods' logarithms. rev-vdW-DF2 and optB88-vdW are close kin, so their agreement shows little. Gases are ideal, with their translation, rigid rotation, symmetry number and spin. Calculated vibrations are r²SCAN+rVV10's harmonic ones, of the whole molecule and of the surface's light atoms that it engages. A small imaginary one counts as real, and any under 50 cm⁻¹ is raised to that. Estimated vibrations come from a rule of ours, which turns a gas's rigid motions into soft vibrations and is fitted to calculated ones, so their prefactors are only typical ones. On 919 calculated states, most of them outside that fit, it misses the free energy's thermal part by 12% on average (about 13-fold in a rate at 280 °C), and by far more with bulky ligands, so it's shifted to match a like calculated state where there is one. Every site is taken to cover 0.2 nm², to match the calculated one, to ignore its neighbours and to trap each molecule that strikes it while it's empty. Desorption follows from that by detailed balance. “At once” marks a constant over kT/h, about 10¹³ s⁻¹, where this theory fails and no spread is given. A reaction's rate is how fast an unreacted site is converted for good, if that were its only reaction. A product can fall back until its by-product leaves, or until a further step uses it up, which is assumed to take a second. Only the time that a site spends unreacted is counted, so a rate can exceed that step's. The rate includes the wait for a molecule, so it can't exceed the collisions, and methods that all reach that limit may still differ on the barrier. Tunnelling, other conformers and a weakly bound molecule's free gliding are left out, so the spread isn't the whole error. These are single steps on an ideal face, and not rates of growth.", "celsius": [150, 250, 350, 450], "gas_pressure_Pa": 10, "log10_collisions_with_a_site_per_second": [4.6, 4.5, 4.5, 4.5], "the_whole_molecule": {"vibrations": "calculated", "entropy_of_adsorption_J_per_mol_K_at_250_C_and_1_bar": -127, "desorption": {"log10_rate_constant_per_second": {"r²SCAN+rVV10": ["at once", "at once", "at once", "at once"], "rev-vdW-DF2": ["at once", "at once", "at once", "at once"], "optB88-vdW": [12.4, 12.9, "at once", "at once"], "HSE06-D3(BJ)": [11.8, 12.4, 12.8, 13.0], "ωB97M-V": [12.2, 12.7, 13.1, "at once"]}}, "log10_share_of_sites_taken_if_it_did_not_react": {"r²SCAN+rVV10": [-8.6, -9.0, -9.3, -9.4], "rev-vdW-DF2": [-8.8, -9.2, -9.4, -9.5], "optB88-vdW": [-7.8, -8.4, -8.7, -8.9], "HSE06-D3(BJ)": [-7.2, -7.9, -8.3, -8.6], "ωB97M-V": [-7.6, -8.2, -8.6, -8.8], "spread": [1.6, 1.3, 1.1, 0.9]}}, "reactions": [{"equation": "Ge–H* + SiH₃Me → Ge–SiH₂Me* + H₂", "vibrations": "calculated", "over_its_transition_state_from_the_bound_molecule": {"log10_prefactor_per_second_at_250_C": 11.7, "arrhenius_activation_energy_eV_at_250_C": {"r²SCAN+rVV10": 1.69, "rev-vdW-DF2": 1.45, "optB88-vdW": 1.47, "HSE06-D3(BJ)": 1.69, "ωB97M-V": 2.11}, "log10_rate_constant_per_second": {"r²SCAN+rVV10": [-8.4, -4.6, -2.0, -0.1], "rev-vdW-DF2": [-5.6, -2.3, 0.0, 1.6], "optB88-vdW": [-5.8, -2.5, -0.2, 1.4], "HSE06-D3(BJ)": [-8.4, -4.5, -1.9, 0.0], "ωB97M-V": [-13.4, -8.6, -5.3, -3.0], "spread": [7.8, 6.3, 5.3, 4.6]}}, "log10_reverse_rate_constant_per_second": {"r²SCAN+rVV10": [-12.2, -8.0, -5.2, -3.2], "rev-vdW-DF2": [-10.0, -6.3, -3.7, -1.9], "optB88-vdW": [-10.3, -6.5, -3.9, -2.1], "HSE06-D3(BJ)": [-12.4, -8.2, -5.4, -3.3], "ωB97M-V": [-15.9, -11.1, -7.8, -5.4], "spread": [5.9, 4.8, 4.1, 3.5]}, "desorption_of_its_by_product": {"log10_prefactor_per_second_at_250_C": 12.4, "log10_rate_constant_per_second": {"r²SCAN+rVV10": [12.8, 12.8, 12.7, 12.6], "rev-vdW-DF2": [12.9, 12.8, 12.7, 12.6], "optB88-vdW": [12.6, 12.6, 12.6, 12.5], "HSE06-D3(BJ)": [12.6, 12.5, 12.5, 12.4], "ωB97M-V": [12.5, 12.5, 12.5, 12.4], "spread": [0.4, 0.3, 0.2, 0.2]}}, "log10_chance_that_a_colliding_molecule_reacts_before_it_leaves": {"r²SCAN+rVV10": [-21.6, -18.1, -15.7, -13.9], "rev-vdW-DF2": [-19.0, -16.0, -13.9, -12.4], "optB88-vdW": [-18.2, -15.4, -13.4, -12.0], "HSE06-D3(BJ)": [-20.2, -16.9, -14.7, -13.1], "ωB97M-V": [-25.6, -21.3, -18.4, -16.3], "spread": [7.4, 5.9, 5.0, 4.3]}, "log10_rate_per_site_per_second_if_it_were_the_only_reaction": {"r²SCAN+rVV10": [-17.0, -13.6, -11.2, -9.5], "rev-vdW-DF2": [-14.4, -11.5, -9.4, -7.9], "optB88-vdW": [-13.6, -10.8, -8.9, -7.5], "HSE06-D3(BJ)": [-15.6, -12.4, -10.2, -8.6], "ωB97M-V": [-21.0, -16.8, -13.9, -11.8], "spread": [7.4, 6.0, 5.0, 4.3]}}, {"equation": "SiH₃Me → SiH₂Me* + H*", "note": "By r²SCAN+rVV10 at 450 °C its product mostly falls back, so its rate rests on the assumed further step, and would be higher if that is quicker.", "vibrations": "calculated and estimated", "over_its_transition_state_from_the_bound_molecule": {"log10_prefactor_per_second_at_250_C": 12.7, "log10_rate_constant_per_second": {"r²SCAN+rVV10": [-9.4, -5.2, -2.3, -0.2], "rev-vdW-DF2": [-6.4, -2.8, -0.3, 1.5], "optB88-vdW": [-6.1, -2.5, -0.1, 1.7], "HSE06-D3(BJ)": [-9.8, -5.5, -2.6, -0.5], "spread": [3.7, 3.0, 2.5, 2.2]}}, "log10_rate_per_site_per_second_if_it_were_the_only_reaction": {"r²SCAN+rVV10": [-18.0, -14.2, -11.6, -10.2], "rev-vdW-DF2": [-15.2, -12.0, -10.4, -10.5], "optB88-vdW": [-13.9, -10.9, -9.7, -9.9], "HSE06-D3(BJ)": [-17.0, -13.4, -10.9, -9.4], "spread": [4.1, 3.3, 1.9, 1.1]}}]}, "run_times": ["placing of the adsorbate's starts, by geometry alone: 3 s on 4 vCPUs (AMD EPYC).", "relaxations with a learned potential, and not DFT, 2 runs (88 atoms): 2 to 11 s each on one shared H100.", "anneals by molecular dynamics, and relaxations with a learned potential, and not DFT, 3 runs (86 to 88 atoms): 35 to 54 s each on one shared H100.", "search for poses with the learned potential PET-MAD-S 1.6.0 and D3 (88 atoms): 670 s on 16 vCPUs (Intel Xeon).", "r²SCAN+rVV10 relaxation, with the learned potential PET-MAD choosing the steps, 13 runs (80 to 88 atoms): 51 to 472 s each on 16 vCPUs (AMD EPYC, Intel Xeon).", "r²SCAN+rVV10 single point, with a search for lower electronic states, 15 runs (80 to 88 atoms): 108 to 463 s each on 16 vCPUs (AMD EPYC, Intel Xeon).", "r²SCAN+rVV10 relaxation of a molecule in the DFT code, with the learned potential PET-MAD choosing the steps, 2 runs (2 to 8 atoms): 23 to 48 s each on 8 vCPUs (Intel Xeon).", "r²SCAN+rVV10 single point of a molecule in the DFT code, with a search for lower electronic states, 2 runs (2 to 8 atoms): 28 to 48 s each on 8 vCPUs (Intel Xeon).", "search for the step's paths with the learned potential PET-MAD and D3(BJ), 2 runs (88 atoms): 2,681 to 2,828 s each on 16 vCPUs (AMD EPYC).", "first guesses at the step's saddles with the learned potential PET-MAD and D3(BJ), 2 runs (88 atoms): 208 to 250 s each on 16 vCPUs (AMD EPYC, Intel Xeon).", "searches for saddles and their ends with a learned potential, and not DFT, 6 runs (88 atoms): 6 to 70 s each on one shared H100.", "turning groups about their bonds, with no energies, 2 runs: 5 s each on 4 vCPUs (AMD EPYC).", "checks of the proposed structures with the learned potential PET-MAD and D3(BJ), 2 runs (88 atoms): 75 to 77 s each on 8 vCPUs (AMD EPYC).", "r²SCAN+rVV10 search for saddles and their ends in the DFT code, with the learned potential PET-MAD choosing the steps, 2 runs (88 atoms): 1,318 to 1,513 s each on 32 vCPUs (AMD EPYC).", "rev-vdW-DF2 single point of a molecule in the DFT code, with a search for lower electronic states, 2 runs (2 to 8 atoms): 8 to 67 s each on 8 vCPUs (AMD EPYC, Intel Xeon).", "optB88-vdW single point of a molecule in the DFT code, with a search for lower electronic states, 2 runs (2 to 8 atoms): 23 to 63 s each on 8 vCPUs (Intel Xeon).", "HSE06-D3(BJ) single point of a molecule in the DFT code, with a search for lower electronic states, 2 runs (2 to 8 atoms): 26 to 83 s each on 8 vCPUs (Intel Xeon).", "rev-vdW-DF2 single point, with a search for lower electronic states, 2 runs (80 to 88 atoms): 93 to 119 s each on 16 vCPUs (AMD EPYC, Intel Xeon).", "optB88-vdW single point, with a search for lower electronic states, 2 runs (80 to 88 atoms): 113 to 239 s each on 16 vCPUs (AMD EPYC, Intel Xeon).", "HSE06-D3(BJ) single point, with a search for lower electronic states, 2 runs (80 to 88 atoms): 749 to 1,284 s each on 16 vCPUs (AMD EPYC, Intel Xeon).", "rev-vdW-DF2 single points on 3 structures in the DFT code, with a search for lower electronic states (88 atoms): 813 s on 16 vCPUs (Intel Xeon).", "optB88-vdW single points on 3 structures in the DFT code, with a search for lower electronic states (88 atoms): 577 s on 16 vCPUs (Intel Xeon).", "HSE06-D3(BJ) single points on 3 structures in the DFT code, with a search for lower electronic states (88 atoms): 2,488 s on 16 vCPUs (AMD EPYC).", "ωB97M-V single point of a molecule in the DFT code, with a search for lower electronic states, 2 runs (2 to 8 atoms): 28 to 57 s each on 8 vCPUs (AMD EPYC).", "ωB97M-V single point, with a search for lower electronic states, 2 runs (80 to 88 atoms): 2,889 to 3,342 s each on 16 vCPUs (AMD EPYC, Intel Xeon).", "rev-vdW-DF2 single points on 4 structures in the DFT code, with a search for lower electronic states (88 atoms): 399 s on 16 vCPUs (AMD EPYC).", "optB88-vdW single points on 4 structures in the DFT code, with a search for lower electronic states (88 atoms): 1,284 s on 16 vCPUs (Intel Xeon).", "HSE06-D3(BJ) single points on 4 structures in the DFT code, with a search for lower electronic states (88 atoms): 4,599 s on 16 vCPUs (AMD EPYC).", "ωB97M-V single points on 4 structures in the DFT code, with a search for lower electronic states (88 atoms): 9,818 s on 16 vCPUs (AMD EPYC).", "r²SCAN+rVV10 force constants by finite differences in the DFT code, 8 runs (80 to 88 atoms): 150 to 1,465 s each on 16 vCPUs (AMD EPYC, Intel Xeon).", "r²SCAN+rVV10 force constants by finite differences in the DFT code, 2 runs (2 to 8 atoms): 88 to 513 s each on 8 vCPUs (Intel Xeon)."]}